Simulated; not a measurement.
{"formula": "Sr3N2", "space_group": "R-3", "property": "lattice thermal conductivity", "of": {"temperature_K": 300}, "method": {"name": "the phonons' Boltzmann equation with three-phonon, four-phonon and isotope scattering but none by electrons, and wave-like tunnelling between branches, on forces from r²SCAN", "program": "The DFT code, phono3py 4.13 and FourPhonon 1.3, with our own scripts for the force constants", "known_error": "In our test of r²SCAN near 300 K on 44 crystals that are bonded in three dimensions, it lay typically 13% above single crystals' measured values and 50% above polycrystals', and one in ten was off by a factor of 2. None of those was a metal or a magnet, or held hydrogen."}, "notes": ["The conductivity is a mean over directions, for the perfect lattice as it is at 0 K, whether or not that survives to this temperature.", "The force constants were fitted to the forces in 142 randomly displaced supercells, without the long-range forces of Born charges, which need a gap.", "In r²SCAN the crystal has no gap, or one of under 0.1 eV. Heat that electrons carry, which is most of a good metal's, is left out, and so is their scattering of phonons. In our test, InAs, InSb and black phosphorus, whose calculated gaps are under 0.1 eV, came within 13% of their measured conductivities. Cu, TiC and θ-TaN came within 15% of the lattice's part in published calculations that have that scattering, but W was 4 times as high. Al was about 2 to 3.5 times as high as published even without it. TiN, HfN, TaC and NbC, which were checked for their high values, were 4 to 9 times as high as published lattice parts.", "The strongest bonds set the cubic forces' share, which says little of a loosely held atom.", "The carriers' medians are weighted by the heat that each mode carries, and that of the free path needn't be the product of the other two. These medians follow whichever modes still carry the heat, so more scattering can raise them.", "Branches are counted from the lowest at each wavevector.", "The phonons' mesh has 1,089 wavevectors, and a listed mode's share of the heat is that of all its equivalent wavevectors together. The modes nearest Γ also stand for the longer waves that the mesh misses, so their shares, and those of the lowest frequencies, depend on the mesh.", "Tunnelling between branches is in the conductivity, and is left out of the shares of the heat and of the medians.", "The heat capacity and the diffusivity too are the vibrations' alone.", "The supercells' electrons are smeared by 0.2 eV, which weakens any anomaly that comes from the Fermi surface.", "Wavevectors q are in the reciprocal axes of the conventional cell."], "caution": "The crystal's structure or ground state is in some doubt; see the notes after the results.", "values": {"conductivity_W_per_m_K": 3.2, "conductivity_by_axis_W_per_m_K": {"a": 3.7, "b": 3.7, "c": 2.2}, "isotopically_pure_conductivity_W_per_m_K": 3.2, "conductivity_in_100_nm_grains_W_per_m_K": 2.3, "conductivity_by_axis_within_one_100_nm_grain_W_per_m_K": {"a": 2.7, "b": 2.7, "c": 1.5}, "frequency_below_which_heat_is_carried_in_100_nm_grains_cm-1": {"50%": 57, "90%": 147}, "percent_of_heat_by_the_lowest_three_branches_in_100_nm_grains": 76, "lattice_thermal_diffusivity_mm2_per_s": 2.0, "isochoric_heat_capacity_MJ_per_m3_K": 1.58, "heat_carriers": {"median_free_path_nm": 27, "median_speed_km_per_s": 2.4, "median_lifetime_ps": 11, "percent_of_heat_capacity_that_carries_half_the_heat": 1.2}, "frequency_below_which_heat_is_carried_cm-1": {"50%": 48, "90%": 111}, "percent_of_heat_by_frequency_cm-1": {"0 to 20": 13, "20 to 40": 27, "40 to 60": 25, "60 to 80": 15, "80 to 100": 7, "100 to 120": 3, "120 to 140": 2, "140 to 160": 2, "160 to 180": 2, "over 180": 4}, "percent_of_heat_by_branch": {"1": 21, "2": 31, "3": 31, "4": 2, "5": 1, "6": 1, "7 to 30": 12}, "modes_that_carry_the_most_heat": [{"branch": 3, "at": "q = (1/11, 0, 0)", "equivalent_wavevectors": 6, "frequency_cm-1": 25, "speed_km_per_s": 4.7, "lifetime_ps": 60, "percent_of_heat": 7.2}, {"branch": 2, "at": "q = (1/11, 0, 0)", "equivalent_wavevectors": 6, "frequency_cm-1": 14, "speed_km_per_s": 2.7, "lifetime_ps": 110, "percent_of_heat": 4.3}, {"branch": 2, "at": "q = (1/11, 0, 1/3)", "equivalent_wavevectors": 6, "frequency_cm-1": 20, "speed_km_per_s": 2.5, "lifetime_ps": 63, "percent_of_heat": 2.1}, {"branch": 3, "at": "q = (1/11, 1/11, 0)", "equivalent_wavevectors": 6, "frequency_cm-1": 44, "speed_km_per_s": 4.6, "lifetime_ps": 20, "percent_of_heat": 1.8}, {"branch": 3, "at": "q = (0, 0, 1/3)", "equivalent_wavevectors": 2, "frequency_cm-1": 23, "speed_km_per_s": 3.9, "lifetime_ps": 50, "percent_of_heat": 1.8}, {"branch": 2, "at": "q = (0, 1/11, 1/3)", "equivalent_wavevectors": 6, "frequency_cm-1": 20, "speed_km_per_s": 2.5, "lifetime_ps": 54, "percent_of_heat": 1.7}, {"branch": 3, "at": "q = (1/11, 0, 1/3)", "equivalent_wavevectors": 6, "frequency_cm-1": 33, "speed_km_per_s": 4.1, "lifetime_ps": 19, "percent_of_heat": 1.7}, {"branch": 1, "at": "q = (0, 1/11, 1/3)", "equivalent_wavevectors": 6, "frequency_cm-1": 19, "speed_km_per_s": 2.5, "lifetime_ps": 50, "percent_of_heat": 1.6}], "heat_capacity_weighted_anharmonic_linewidth_percent_of_frequency": 3.7, "cubic_forces_at_classical_thermal_displacements_percent_of_harmonic": 18, "four_phonon_percent_of_heat_carrying_phonons_scattering": 5, "tunnelling_percent_of_conductivity": 8}, "structure": {"cell": {"a": 6.622, "c": 18.857}, "sites": [["Sr", "18f", 0.0124, 0.3084, 0.0954], ["N", "3a", 0, 0, 0], ["N", "3b", 0, 0, 0.5], ["N", "6c", 0, 0, 0.1885]], "relaxed_in": "r²SCAN", "starting_structure": "a calculated one from the Alexandria database"}, "ground_state": {"method": "r²SCAN", "program": "dft", "energy_above_hull_meV_per_atom": 49, "magnetic_order": "none"}, "notes_on_the_results": {"notes": ["The conductivity would be 5% higher without four-phonon scattering, and 1% lower in the relaxation-time approximation.", "Our own correction for the longest sound waves, which phono3py's mesh samples poorly, gives 10% of the conductivity.", "The grains' walls are taken to scatter every phonon. The conductivity in grains includes 0.25 W/(m K) of tunnelling, which was calculated again with the walls' scattering added to the modes' widths. The values by axis within one grain include tunnelling.", "Tunnelling isn't calculated again for the mean values without four-phonon scattering and with one isotope of each element, but is held at 0.25 W/(m K).", "By the fitted force constants, the lowest optical mode at Γ is 95 cm⁻¹, with 98% of its kinetic energy on Sr; and the lowest mode of the waves that double the cell, at q = (0, 0, 3/2), is 41 cm⁻¹, moving the atoms mostly perpendicular to c, with 93% of its kinetic energy on Sr. A mode can be low because its atoms are heavy, so these shares needn't show which atom is held most loosely.", "A separate calculation of its harmonic spectrum, by frozen waves, found no imaginary mode at its own wavevectors.", "The remaining notes are on the crystal's structure and ground state.", "Another structure of this formula, one from the Materials Project in space group Ia-3, lies 29 meV per atom below the crystal.", "The ground state's bands, in r²SCAN, touch or overlap only slightly, and that functional can close a real gap."]}, "run_times": {"this_property": ["Drawing of randomly displaced supercells: 2 s on 4 vCPUs (AMD EPYC).", "r²SCAN single point, 146 runs: from 13 s (30 atoms, 32 k-points) to 76 s (50 atoms, 36 k-points) on 16 vCPUs, summing to 81 min.", "phono3py and FourPhonon, phonon Boltzmann transport with three-phonon scattering and randomly sampled four-phonon processes, after a fit of force constants to given forces (10 atoms, 1,089 three-phonon q-points): 4.0 min on 16 vCPUs (Intel Xeon).", "Together these used 23 vCPU-hours."]}}